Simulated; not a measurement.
{"formula": "NiTe2", "space_group": "P-3m1", "property": "sound speeds, the Debye temperature, and rough estimates of the thermal conductivity", "method": {"name": "Christoffel's equation for sound, starting from the crystal as relaxed in LDA", "program": "dft", "run_in": "LDA", "by_quantity": ["Debye temperature, longitudinal speed of sound, transverse speed of sound: LDA, from the elastic constants"], "in_general": "The elastic constants, from strained cells in the ground state's own method, give the speeds and the Debye temperature. Cahill's model gives the conductivity of a glass, and Slack's formula a rough one for the crystal, with no scattering calculated and the anharmonicity guessed from Poisson's ratio. In our test on 51 measured crystals, with r²SCAN's elastic constants, Slack's was typically off by a factor of 2.6, either way. The ground state's own program gives the stresses. Our own scripts fit the elastic constants to them, and apply the published formulas.", "caveats": ["LDA has no long-range dispersion forces, so any speed that rests on contacts between neutral layers, chains or molecules is unsure."]}, "notes": ["LDA has no long-range dispersion forces, so any speed that rests on contacts between neutral layers, chains or molecules is unsure."], "structure": {"cell": {"a": 3.799, "c": 5.106}, "sites": [["Ni", "1a", 0, 0, 0], ["Te", "2d", "1/3", "2/3", 0.2517]], "relaxed_in": "LDA", "starting_structure": "a measured one from the Crystallography Open Database"}, "values": {"longitudinal_sound_speed_of_a_polycrystal_in_km/s": 3.81, "shear_sound_speed_of_a_polycrystal_in_km/s": 2.07, "Debye_mean_of_the_sound_speeds_in_km/s": 2.26, "highest_sound_speed_in_any_direction_in_km/s": 4.38, "lowest_sound_speed_in_any_direction_in_km/s": 1.69, "acoustic_impedance_of_a_polycrystal_in_MRayl": 31.1, "Debye_temperature_from_the_elastic_constants_in_K": 243, "least_lattice_thermal_conductivity_at_300_K_by_Cahill's_model_in_W/(m_K)": 0.55, "lattice_thermal_conductivity_at_300_K_by_Slack's_formula_in_W/(m_K)": null}, "notes_on_the_results": {"notes": ["Sound, from the elastic constants by the DFT code's LDA: in a polycrystal 3.81 km/s lengthwise and 2.07 in shear, from a bulk modulus of 71.9 GPa, a shear modulus of 35.0 GPa and a density of 8.17 g/cm³. Its acoustic impedance is 31.1 MRayl.", "The three waves' speeds in km/s are 4.30, 2.58 and 1.69 along a; 3.25, 1.91 and 1.91 along c. Over all directions they range from 1.69 to 4.38.", "Debye temperature: 243 K, from a mean speed of 2.26 km/s, which is over the single crystal's directions and weights the slowest waves most.", "Cahill's model gives 0.55 W/(m K) at 300 K for the conductivity that its lattice would have as a glass, which is roughly the least that it could have.", "In LDA it is a metal, whose electrons carry and scatter heat, so Slack's estimate is left out."]}, "run_times": {"this_calculation": ["LDA relaxation in a fixed cell for the elastic constants, 4 runs (3 atoms, 5,415 k-points, 5 steps): 43 to 77 s each on 16 vCPUs, summing to 4.3 min."]}}